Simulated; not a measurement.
{"what": "The passage of one Mo atom through monolayer 1H-MoSe₂ with a vacancy of one Mo and three of its Se neighbours (cut from the upper face).", "series": ["Metals through monolayer 1H-MoSe₂ with a vacancy of one Mo and three of its Se neighbours (cut from the upper face) (the metal changes)", "Mo through openings in monolayer 1H-MoSe₂ (the opening changes)"], "method": "Plane-wave PAW DFT in our DFT code, with a smooth cutoff about 450 eV, Gaussian smearing of 0.01 eV, a dipole correction and a search for lower electronic states at each minimum and top. Structures, and every value that names no other method, are from r²SCAN+rVV10 on Γ alone, at its own lattice constant. The values of HSE06+rVV10, rev-vdW-DF2, RPBE are single points at those structures, and not their own minima or saddles. HSE06's rVV10 has our DFT code's own fitted damping. RPBE has no dispersion. Each value under energies includes the change that r²SCAN+rVV10 gave on a Γ-centred 3×3 k-mesh. The periodic cell is neutral, with one guest, and the sheet free-standing, with no substrate, metal film or field. Energies are static, with no zero-point or thermal terms, and with collinear spin and no spin–orbit coupling.", "search": "The learned potential PET-MAD-S 1.6 proposed the structures: it dropped the atom on up to ten spots of each face (or of one, where they're alike) and put it at 16 random places in the sheet, all within 2.5 Å of the defect's middle, and relaxed 14 ways through, of which 2 had their minima relaxed in DFT. The minima and tops given here were then relaxed in r²SCAN+rVV10, with every atom free and the cell fixed, the tops by a climbing elastic band. The atom was also dropped into the widest channel in r²SCAN+rVV10 itself. The path is the lowest over all those hops, which may be joined through copies by symmetry. Hops that looked far lower than the highest weren't climbed. No path was tried on which the atom stays behind in place of one of the sheet's, so a lower route may exist. Bands were split at their relaxed dips, which then count as stops. The landings and the path were chosen on the coarser k-mesh. In choosing the deepest minimum, one more within 0.15 eV of the lowest was also compared on the finer one.", "lab_check": "The barriers are unchecked, as we found no measured one for a metal's passage through a known opening. Against related measurements, mostly on supported sheets or bulk crystals, r²SCAN+rVV10 missed two of our marks. Taking a top under the free atom's energy plus 0.3 eV as passable, it gave 4 of 5 reported outcomes (3 of them inferred with DFT's help), but not the only one that was blocked, Au at bilayer silica. For K on graphene it gave a binding 46% (0.46 eV) stronger, and a height just over 7% lower, than those on graphite, against marks of 25% and 7%. It met our marks on 6 bond lengths in graphene's holes (1.2% off on average; 4 are EXAFS fits of N-doped carbon powders) and on adatoms' sites and magnetism (5 of 6 right, but not Co's site).", "known_errors": "The search can miss a lower path or minimum. A second one, with other random starts and twice the effort, moved 5 of 58 random cases' barriers by over 0.1 eV: one down by 0.4 eV (53%), and four up by 8 to 14%. Another learned potential led DFT to a barrier over 0.1 eV lower in 2 of 27 (by 4 to 5%), and to such a deeper minimum in 1 of 28 (by 7% of its binding). Cells about twice as large moved 10 barriers by 0.05 eV on average (1.5% of their mean, but 45% of the smallest), and their binding energies by up to 7%, though the cases that depend most on the k-mesh weren't among them. In 4 cases VASP, on the same structures, differed by up to 0.02 eV in the barrier (at most 8%) and up to 0.13 eV in the binding energy (29% of that one).", "definitions": "A minimum counts if the guest has pulled none of the sheet's atoms from its place and lies within 3.3 Å of the defect's axis, or else only where no other was found. A landing is the lowest such one that an atom dropped from that side relaxed into, which can lie within the sheet, or at which the proposed paths stopped at over 2.2 Å from the middle on that side, if the way from there has the same top. A barrier is the path's top over that landing, so it leaves out the energy to get away again afterwards. The binding energy is the free atom's and the empty sheet's, less that of the deepest minimum that counts, which needn't lie on the path. A height is over the sheet's middle plane, as that lies about the atom. The solid metal is bcc Mo.", "empty_sheet": {"cell": "Mo26Se51", "unstrained_lattice_constant_A": 3.304, "faces_are_alike": false, "widest_straight_channel_radius_to_the_nuclei_A": 1.8, "cell_moment_muB": {"r²SCAN+rVV10": 0.0, "HSE06+rVV10": 0.0, "rev-vdW-DF2": 0.0, "RPBE": 0.0}, "highest_filled_and_lowest_empty_level_from_the_upper_vacuum_eV": {"r²SCAN+rVV10": [-5.38, -4.5], "HSE06+rVV10": [-5.7, -4.41]}, "about": "This is the lowest form that was found from starts near the plain cut. One whose atoms have hopped to other sites could be lower.", "largest_move_as_the_opening_relaxed_A": 2.61, "rebuilt": "Its lowest form that was found, which is used here, has moved one Se from a height of -1.7 to 0.9 Å."}, "free_atom_moment_muB": {"r²SCAN+rVV10": 6.0, "HSE06+rVV10": 6.0, "rev-vdW-DF2": 6.0, "RPBE": 6.0}, "outcome": "The lowest drop from below turned the rebuilt opening over, by moving one of its atoms across the sheet. The guest can pass without that, so the lower landing is taken instead as a minimum on the path, at about the same height, which has about the same energy in r²SCAN+rVV10 on the coarser k-mesh. In r²SCAN+rVV10 the opening holds the atom 5.5 eV more tightly than the perfect sheet does, so getting away costs more than passing.", "energies": {"binding_energy_eV": {"r²SCAN+rVV10": 6.43, "HSE06+rVV10": 6.47, "rev-vdW-DF2": 7.13, "RPBE": 6.07}, "top_over_the_free_atom_eV": {"r²SCAN+rVV10": -6.03, "HSE06+rVV10": -5.77, "rev-vdW-DF2": -6.9, "RPBE": -6.05}, "deepest_minimum_over_the_solid_metal_eV": {"r²SCAN+rVV10": -0.44}, "deepest_minimum_over_an_adatom_on_the_perfect_sheet_eV": {"r²SCAN+rVV10": -5.47, "HSE06+rVV10": -5.46, "rev-vdW-DF2": -6.02, "RPBE": -5.59}, "top_over_an_adatom_on_the_perfect_sheet_eV": {"r²SCAN+rVV10": -5.06, "HSE06+rVV10": -4.76, "rev-vdW-DF2": -5.79, "RPBE": -5.57}}, "landing_from_above": {"height_A": 0.22, "nearest_neighbours_A": {"Se": [2.48, 2.48, 2.52, 2.57], "Mo": [2.64, 2.65]}, "guest_hirshfeld_moment_muB": 0.0, "guest_bader_charge_e": 0.8, "largest_move_of_a_sheet_atom_A": 0.5, "cell_moment_muB": {"r²SCAN+rVV10": 0.0, "HSE06+rVV10": 0.0, "rev-vdW-DF2": 0.0, "RPBE": 0.0}, "highest_filled_and_lowest_empty_level_from_the_upper_vacuum_eV": {"r²SCAN+rVV10": [-5.38, -4.76], "HSE06+rVV10": [-5.7, -4.59]}}, "landing_from_below": {"height_A": -0.09, "nearest_neighbours_A": {"Se": [2.46, 2.46, 2.46], "Mo": [2.97, 2.97, 3.21, 3.21]}, "guest_hirshfeld_moment_muB": 0.66, "guest_bader_charge_e": 0.71, "largest_move_of_a_sheet_atom_A": 0.74, "cell_moment_muB": {"r²SCAN+rVV10": 0.0, "HSE06+rVV10": 0.0, "rev-vdW-DF2": 0.0, "RPBE": 0.0}, "highest_filled_and_lowest_empty_level_from_the_upper_vacuum_eV": {"r²SCAN+rVV10": [-5.53, -4.89], "HSE06+rVV10": [-5.77, -4.77]}}, "path": {"about": "From above to below, in r²SCAN+rVV10, without the finer mesh. Energies count from the landing from above, and the images' include the smearing's entropy.", "steps": [{"minimum_eV": 0.0, "height_A": 0.22, "nearest_neighbours_A": {"Se": [2.48, 2.48, 2.52, 2.57], "Mo": [2.64, 2.65]}}, {"hop": "climbed", "top_eV": 0.37, "images_height_A": [0.22, 0.12, -0.01, -0.04, -0.0], "images_eV": [0.0, 0.17, 0.17, 0.37, 0.2], "images_cell_moment_muB": [0.0, 0.0, 0.0, 0.0, 0.0]}, {"minimum_eV": 0.2, "height_A": -0.0, "nearest_neighbours_A": {"Se": [2.4, 2.49, 2.49, 2.49], "Mo": [3.1, 3.1, 3.22, 3.22]}}, {"hop": "climbed", "top_eV": 0.37, "images_height_A": [-0.0, -0.04, -0.03, -0.02, -0.09], "images_eV": [0.2, 0.37, 0.16, 0.25, 0.07], "images_cell_moment_muB": [0.0, 0.0, 0.0, 0.0, 0.0]}, {"minimum_eV": 0.07, "height_A": -0.09, "nearest_neighbours_A": {"Se": [2.46, 2.46, 2.46], "Mo": [2.97, 2.97, 3.21, 3.21]}}], "crosses_this_far_from_the_axis_A": 0.2, "higher_paths_tops_eV": [1.09, 1.11]}, "structures": {"about": "Cartesian positions in Å, from r²SCAN+rVV10, of the guest and of 24 of the sheet's atoms about its way.", "cell": [[14.866, 8.583, 0.0], [-14.866, 8.583, 0.0], [0.0, 0.0, 17.0]], "empty": ["Mo 3.38 0.04 -0.09", "Se 4.93 -0.96 1.61", "Se 4.98 -0.91 -1.74", "Se -3.30 1.85 1.64", "Se -3.29 1.95 -1.73", "Se 1.49 -0.78 -1.33", "Mo -1.69 2.83 -0.02", "Se 0.00 1.38 0.90", "Mo 1.69 2.83 -0.02", "Se 3.30 1.85 1.64", "Se 3.29 1.95 -1.73", "Se 1.67 4.68 1.64", "Mo -1.67 -2.89 -0.21", "Se 0.00 -3.60 1.54", "Se 0.00 -3.84 -1.81", "Mo 1.67 -2.88 -0.21", "Se 3.24 -3.75 1.56", "Se 3.32 -3.85 -1.78", "Se -3.24 -3.75 1.56", "Se -3.32 -3.85 -1.78", "Se -4.93 -0.96 1.61", "Se -4.98 -0.91 -1.74", "Mo -3.38 0.04 -0.09", "Se -1.49 -0.77 -1.32"], "landing_from_above": ["Mo 0.00 -0.93 0.13", "Mo 3.28 -0.02 -0.12", "Se 4.88 -0.98 1.58", "Se 4.96 -0.92 -1.74", "Se -3.30 1.78 1.64", "Se -3.25 1.92 -1.71", "Se 1.61 -0.86 -1.76", "Mo -1.69 2.80 0.02", "Se 0.00 1.40 1.09", "Mo 1.69 2.80 0.02", "Se 3.30 1.78 1.64", "Se 3.25 1.92 -1.71", "Se 1.67 4.67 1.69", "Mo -1.83 -2.81 -0.22", "Se 0.00 -3.10 1.52", "Se 0.00 -3.79 -1.76", "Mo 1.83 -2.81 -0.22", "Se 3.29 -3.74 1.56", "Se 3.39 -3.86 -1.85", "Se -3.29 -3.74 1.56", "Se -3.39 -3.86 -1.85", "Se -4.88 -0.98 1.58", "Se -4.96 -0.92 -1.74", "Mo -3.28 -0.02 -0.12", "Se -1.61 -0.86 -1.76"], "landing_from_below": ["Mo 0.00 -0.21 -0.11", "Mo 3.20 -0.05 -0.12", "Se 4.85 -0.96 1.57", "Se 4.92 -0.91 -1.74", "Se -3.26 1.80 1.61", "Se -3.22 1.90 -1.68", "Se 1.59 -0.83 -1.87", "Mo -1.58 2.73 0.03", "Se 0.00 1.55 1.61", "Mo 1.58 2.73 0.03", "Se 3.26 1.80 1.61", "Se 3.23 1.90 -1.68", "Se 1.65 4.65 1.68", "Mo -1.62 -2.71 -0.21", "Se 0.00 -3.45 1.53", "Se 0.00 -3.78 -1.80", "Mo 1.62 -2.71 -0.21", "Se 3.20 -3.68 1.53", "Se 3.28 -3.80 -1.77", "Se -3.20 -3.68 1.53", "Se -3.28 -3.80 -1.77", "Se -4.84 -0.96 1.57", "Se -4.92 -0.91 -1.74", "Mo -3.20 -0.05 -0.12", "Se -1.59 -0.83 -1.87"]}, "run_times": ["relaxation with r²SCAN+rVV10 in our DFT code (3 atoms): 7 s on 8 vCPUs (AMD EPYC).", "starting structures, relaxed by the learned potential PET-MAD-S 1.6 (77 atoms): 65 s on 4 vCPUs (AMD EPYC).", "r²SCAN+rVV10 relaxations in our DFT code, with searches for lower electronic states, 36 runs (77 to 78 atoms): 201 to 2,165 s each on 16 vCPUs (AMD EPYC, Intel Xeon).", "a search for resting places and paths, by the learned potential PET-MAD-S 1.6 (78 atoms): 738 s on 8 vCPUs (AMD EPYC).", "r²SCAN+rVV10 climbing elastic band in our DFT code, with a search for lower electronic states at its top, 6 runs (78 atoms): 2,525 to 3,927 s each on 16 vCPUs (AMD EPYC, Intel Xeon 6975P-C).", "single points in our DFT code, with searches for lower electronic states, by r²SCAN+rVV10, rev-vdW-DF2, RPBE, 6 runs (1 to 78 atoms): 29 to 1,767 s each on 16 vCPUs (AMD EPYC).", "HSE06+rVV10 single point in our DFT code, started from r²SCAN+rVV10's, with searches for lower electronic states, 3 runs (1 to 78 atoms): 16 to 182 s each on one H200.", "HSE06+rVV10 single point in our DFT code, started from r²SCAN+rVV10's, with searches for lower electronic states, 2 runs (78 atoms): 54 to 155 s each on one H100.", "single points in our DFT code, with searches for lower electronic states, by r²SCAN+rVV10 (77 atoms): 318 s on 16 vCPUs (AMD EPYC).", "r²SCAN+rVV10 relaxation of the solid metal in our DFT code (1 atoms): 9 s on 8 vCPUs (AMD EPYC)."]}